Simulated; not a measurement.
{"formula": "CsSb", "space_group": "P2_12_12_1", "property": "dielectric response", "method": {"name": "r²SCAN perturbation theory for the field, and r²SCAN+rVV10 finite displacements for the vibrations, at 0 K", "program": "dft", "known_error": "In our tests against measurements, in r²SCAN, electronic permittivities of main-group and closed-shell compounds were typically 4% too high (65 crystals), and static ones under 20 were 4% off (85, mostly measured at room temperature)."}, "notes": ["In our tests on crystals that have gaps under 1.5 eV and no Pb or Bi, the electronic permittivity was up to 40% off.", "The indices and the reflectance, at normal incidence, hold well below the gap and above the vibrations, and the polarisability is by Clausius and Mossotti's relation. A single permittivity is a mean over directions, and the single index and the reflectance follow from the mean electronic permittivity. The principal indices are listed lowest first, and the birefringence is their spread.", "Tensors have x along a and y in the plane of a and b, and a Born tensor is that of the atom at its site's listed position, with a row for each direction of the field. An element's sites are numbered in the structure's order.", "The listed frequencies are harmonic, at Γ and transverse, with each degenerate set given once. Stability away from Γ wasn't calculated.", "The static permittivity is for a cell that keeps its shape, so it leaves out any part from a piezoelectric strain.", "The values leave out spin–orbit coupling.", "The remaining notes are on the crystal's structure and ground state.", "Without spin–orbit coupling, a narrow gap in r²SCAN+rVV10 of a compound of Sb, Te, Hg or Tl can be too wide as well as too narrow."], "caution": "Some of these results are doubtful; see the notes after them.", "values": {"static_permittivity": 9.89, "electronic_permittivity": 6.86, "ionic_permittivity": 3.02, "refractive_index": 2.62, "principal_refractive_indices": [2.315, 2.342, 3.121], "birefringence": 0.807, "reflectance_below_the_gap": 0.2, "electronic_polarisability_Å3_per_formula_unit": 14.6, "static_permittivity_tensor": [[12.9, 0, 0], [0, 8.65, 0], [0, 0, 8.14]], "electronic_permittivity_tensor": [[9.74, 0, 0], [0, 5.36, 0], [0, 0, 5.49]], "born_charges_e": [{"site": "Cs1", "mean": 1.18, "tensor": [[1.12, -0.03, 0.14], [-0.05, 1.43, -0.18], [-0.07, -0.15, 0.98]]}, {"site": "Cs2", "mean": 1.22, "tensor": [[1.29, 0.11, 0.05], [-0.06, 0.94, -0.25], [-0.09, -0.17, 1.45]]}, {"site": "Sb1", "mean": -1.13, "tensor": [[-1.12, 0.15, 0.22], [0.3, -1.4, 0.18], [0.71, 0.25, -0.88]]}, {"site": "Sb2", "mean": -1.27, "tensor": [[-1.3, 0.19, -0.02], [0.56, -0.96, 0.14], [0.18, 0.1, -1.54]]}], "infrared_active_frequencies_cm-1": [20, 29, 31, 38, 42, 44, 46, 47, 49, 54, 55, 56, 57, 62, 63, 67, 68, 70, 70, 73, 80, 84, 89, 90, 90, 93, 93, 137, 148, 149, 149, 153, 153], "permittivity_that_each_adds": [0.02, 0.0, 0.38, 0.0, 0.5, 0.0, 0.11, 0.0, 0.03, 0.0, 0.03, 0.0, 0.01, 0.04, 0.04, 0.05, 0.43, 0.46, 0.09, 0.08, 0.41, 0.01, 0.11, 0.07, 0.0, 0.12, 0.01, 0.0, 0.02, 0.0, 0.0, 0.0, 0.02], "other_optical_frequencies_cm-1": [22, 28, 40, 42, 47, 60, 62, 81, 84, 95, 137, 148], "highest_polar_longitudinal_frequency_cm-1": 154}, "structure": {"cell": {"a": 7.356, "b": 7.591, "c": 13.254}, "sites": [["Cs", "4a", 0.0921, 0.106, 0.4154], ["Cs", "4a", 0.1757, 0.3264, 0.7782], ["Sb", "4a", 0.091, 0.564, 0.528], ["Sb", "4a", 0.1783, 0.1744, 0.1159]], "relaxed_in": "r²SCAN+rVV10", "starting_structure": "a measured one from the Crystallography Open Database"}, "ground_state": {"method": "r²SCAN+rVV10", "program": "dft", "energy_above_hull_meV_per_atom": 0, "magnetic_order": "none"}, "notes_on_the_results": {"notes": ["The least direct gap is only 0.81 eV in r²SCAN+rVV10, whose gaps are usually too narrow, so the electronic permittivity and the figures that grow with it may be too large. In our tests r²SCAN's ε∞ was 7% above measurement in GaAs, but 29% in Cu₂O, whose band edge has d states.", "Of the 3.02 that the ions add to the mean permittivity, 0.50 comes from the vibration at 42 cm⁻¹ (kinetic energy 61% Sb and 39% Cs), 0.46 from that at 70 cm⁻¹ (51% Cs and 49% Sb) and 0.43 from that at 68 cm⁻¹ (54% Sb and 46% Cs). The lowest vibration that adds 0.1 or more is at 31 cm⁻¹ (82% Cs and 18% Sb), and adds 0.38. The polar vibrations' mean frequency, weighted by what each adds and taken over inverse squares, is 52 cm⁻¹.", "The lowest optical vibration's kinetic energy is 54% Sb and 46% Cs, and the highest one's 99% Sb.", "The lowest vibration at Γ, at 20 cm⁻¹, is too near zero to tell whether the crystal would distort."]}, "run_times": {"this_property": ["r²SCAN+rVV10 finite-difference Γ-point phonons with their ground state (16 atoms, 36 k-points): 6.0 min on 16 vCPUs (Intel Xeon).", "r²SCAN DFPT permittivity and Born charges with their ground state (16 atoms, 36 k-points, 144-point k-mesh for the density and further k-points of its own for the field's response): 6.0 min on 16 vCPUs (Intel Xeon).", "Together these used 3.2 vCPU-hours."]}}